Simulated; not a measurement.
{"formula": "RbK2Np3S8", "space_group": "Cm", "property": "magnetic ordering temperature, exchange couplings and magnons", "method": {"name": "r²SCAN linear response, with a classical Monte Carlo", "program": "The DFT code and UppASD 6.0.2", "known_error": "Our tests had too few crystals with such spins to give its error."}, "notes": ["These values belong to the calculated collinear order, which may well not be the real one, and another order would have others.", "The spins are turned slightly, with all the electrons free to relax, and the energy is mapped on E = −Σ J e·e over pairs of unit vectors, so a positive J favours parallel spins.", "The response is on a k-mesh of 32 points, with 292 empty bands and a smearing of 0.05 eV.", "The Curie–Weiss temperature is much rougher than an ordering temperature, and can have the wrong sign where couplings compete.", "An element's sites are numbered as they come in the structure.", "The remaining notes are on the crystal's structure and ground state.", "A partly filled 5f shell has several states in r²SCAN, and a calculation can end in one that is up to 0.1 eV per atom above the lowest, with another gap and another ranking of the magnetic orders. An order of the 5f electrons can distort a crystal far more here than it really does: in our tests it strained a cubic one by 3.5%.", "The ground state's moments on neptunium are the spins alone, without the orbital moments that spin–orbit coupling brings. The real moments on neptunium, and their order, may be quite different, or they may vanish.", "r²SCAN puts the filled 5f levels of neptunium too high and the empty ones too low, so the real gap may be much wider than r²SCAN's.", "r²SCAN+rVV10 can choose the wrong magnetic order, or give one to a crystal that really has none."], "caution": "Some of these results are doubtful; see the notes after them.", "structure": {"cell": {"a": 14.125, "b": 8.204, "c": 9.04, "beta": 123.07}, "sites": [["Rb", "2a", 0, 0, 0], ["K", "2a", 0.2752, 0, 0.7954], ["K", "2a", 0.6394, 0, 0.9022], ["Np", "2a", 0.6392, 0, 0.4023], ["Np", "4b", 0.3896, 0.2496, 0.4026], ["S", "2a", 0.3835, 0, 0.5839], ["S", "2a", 0.4074, 0, 0.2122], ["S", "2a", 0.8692, 0, 0.5858], ["S", "2a", 0.8945, 0, 0.2234], ["S", "4b", 0.1157, 0.2814, 0.5882], ["S", "4b", 0.1647, 0.2837, 0.2185]], "relaxed_in": "r²SCAN+rVV10", "starting_structure": "a calculated one from the Alexandria database"}, "values": {"curie_temperature_K": null}, "ground_state": {"method": "r²SCAN+rVV10", "program": "dft", "energy_above_hull_meV_per_atom": 119, "magnetic_order": "ferromagnetic", "kind_of_order_is_decided_in_this_method": false}, "notes_on_the_results": {"notes": ["Because of the f moments of Np, none of the figures below is given as a value.", "In this calculation it is a metal, although the ground state has a gap, so what follows are a metal's couplings and may be far from the insulator's. Its spins are Np2 2.64 and Np1 2.72 μB, with what they induce around them. The moments on S6 (0.13 μB), S4 (0.16 μB), S5 (0.12 μB) and S1 (0.16 μB) count as induced, and not as spins. Spin–orbit coupling is left out, and the functional describes the f moments of Np badly, so what follows may be far from the truth.", "The chief couplings in meV, each with the first atom's number of such neighbours: Np2–Np1 +19.9 (2 at 4.08 Å); Np2–Np2 +35.8 (2 at 4.10 Å), +2.8 (2 at 8.20 Å), −0.06 (2 at 8.87 Å), +0.01 (2 at 8.87 Å).", "All of one atom's couplings add up to: Np2 +119, Np1 +81.4 meV. The model fades them out between 7 and 14 Å, and each sum is of the faded ones, though the chief couplings are given whole.", "In the model this order is stable against every small turn, so no spiral, canting or other order lies lower.", "In a classical Monte Carlo (UppASD) it orders at 164 K, against 421 K in mean field. In one direction its order has next to no stiffness, since its layers or chains are hardly coupled or since couplings cancel, and a lone layer or chain of such spins never quite orders. So the Monte Carlo's figure is only an estimate: the temperature at which the order spreads across the finite sample that was simulated, or across one of its layers. Whether and where the real crystal orders would depend on its anisotropy and on quantum fluctuations, which are left out. The Curie–Weiss temperature is +410 K.", "Magnons, by UppASD's linear spin-wave theory without anisotropy: their band is 142 meV wide, and some spins twist almost freely, at least in one direction, so no stiffness is given for the long waves. The higher magnons would be broadened by the electrons' spin flips.", "The remaining notes are on the crystal's structure and ground state.", "The crystal's relaxation began in space group R3m with 14 atoms in the primitive cell, and didn't keep that symmetry.", "The magnetic order is undecided, since an order that lay near or below parallel spins in rougher runs has no final run on this structure."]}, "run_times": {"this_property": ["r²SCAN single point (28 atoms, 18 k-points, spin-polarised, light settings): 8.8 min on 16 vCPUs (Intel Xeon).", "r²SCAN single point with exchange couplings (28 atoms, 32 k-points, spin-polarised): 22 min on 32 vCPUs (Intel Xeon).", "UppASD, classical Heisenberg Monte Carlo temperature scan with the model's ground state and spin waves (6 spins and 206 couplings per cell, supercells of some thousands of spins): 74 s on 16 vCPUs (AMD EPYC).", "Together these used 14 vCPU-hours."]}}